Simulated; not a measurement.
{"formula": "BaLa2O4", "space_group": "Fd-3m", "property": "electric field gradients and quadrupole couplings", "method": {"name": "r²SCAN", "program": "dft", "known_error": "In our tests on 74 crystals, 83 quadrupole couplings of various elements lay typically 10% from the measured ones, and within 25% four times in five, though small ones can be far off."}, "notes": ["The gradients are for atoms at rest. Vzz is the tensor's principal value of largest size. A coupling is the size of eQVzz/h, for the isotope's tabulated quadrupole moment Q (Stone, IAEA, INDC(NDS)-0833, 2021).", "The remaining notes are on the crystal's structure and ground state.", "The gap in r²SCAN is typically 20 to 30% too narrow, by our tests."], "caution": "The crystal's structure or ground state is in some doubt; see the notes after the results.", "values": {"sites": {"Ba": {"Vzz_1e21_V_per_m2": 0.0}, "La": {"Vzz_1e21_V_per_m2": -17.1, "asymmetry": 0.0, "Vzz_axis": "along ⟨111⟩", "isotope": "139La", "quadrupole_coupling_size_MHz": 85.2, "highest_NQR_line_MHz": 18.2}, "O": {"Vzz_1e21_V_per_m2": -0.59, "asymmetry": 0.0, "isotope": "17O", "quadrupole_coupling_size_MHz": 0.367, "highest_NQR_line_MHz": 0.11}}}, "structure": {"origin_choice": 2, "cell": {"a": 10.492}, "sites": [["Ba", "8a", 0.125, 0.125, 0.125], ["La", "16d", 0.5, 0.5, 0.5], ["O", "32e", 0.2679, 0.2679, 0.2679]], "relaxed_in": "r²SCAN", "starting_structure": "a calculated one from the Materials Project"}, "ground_state": {"method": "r²SCAN", "program": "dft", "energy_above_hull_meV_per_atom": 22, "magnetic_order": "none"}, "notes_on_the_results": {"notes": ["Among the atoms of La, Vzz lies along 4 different directions.", "The remaining notes are on the crystal's structure and ground state.", "The crystal lies 22 meV per atom above another structure of this formula, one from the Materials Project in space group Pnma."]}, "run_times": {"this_property": ["r²SCAN single point with electric field gradients (14 atoms, 5×5×5 k-mesh): 6 s on 4 vCPUs (AMD EPYC)."]}}